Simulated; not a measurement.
{"material": "amorphous Ti₀.₈Er₀.₂O₁.₆₃N₀.₁₈ on monolayer MoS₂", "family": "amorphous insulators on monolayer channels", "design": {"channel": "MoS2", "host": "Ti", "guest": "Er", "share": 0.2, "nitrogen": 0.1}, "what": "one periodic stack of amorphous Ti₀.₈Er₀.₂O₁.₆₃N₀.₁₈ and monolayer MoS₂, with two interfaces", "formula": "Er8Mo12Ti33H8N8O70S24", "method": "A stack is periodic, with one perfect trigonal prismatic sheet of 12 formula units between the two faces of a film of the insulator. The film was melted and quenched alone by the learned potential PET-MAD, with every mass set to 25 u, and four hydrogens on each face, which extra anions balance (two H₂O in an oxide). Restraints kept it within 21 Å, the anions apart, and each hydrogen on an anion near its face. That potential, with D3's dispersion, laid the sheet on the film and set the stack's height. Then r²SCAN+rVV10 relaxed its atoms for up to about eight steps at Γ, and r²SCAN at one other k-point lined up the sheet and the film's middle by the potentials at their atoms. The insulator's edges are medians over 6 cells of the glass alone, which PET-MAD quenched and r²SCAN relaxed. They are from PBE0 with 1/ε∞ of exact exchange, in one snapshot of PET-MAD's zero-point and 300 K vibrations. The sheet is cut from the 2H crystal, as r²SCAN+rVV10 relaxes that. Its edges are the free sheet's in HSE06, each moved as spin–orbit coupling moves r²SCAN's. The code is our DFT code, but for the crystal, the spin–orbit shifts and the glass's ε∞, which are VASP's.", "check_against_measurements": {"summary": "This method failed its check, against 20 barriers for holes by photoemission on MoS₂ and WS₂ of one or more layers. A change of insulator was 1.31 eV off (root mean square), where 0.5 was allowed and predicting no change gives 1.28. The values were 1.0 eV off, and the worst, one each of TiO₂ and ZnO, 2.5 eV. Three changes of channel on silica were 0.95 eV off, against 0.57. Six conduction edges by internal photoemission were from 0.4 eV too low to 1.4 eV too high. These figures are from before hydrogen was tethered to the anions in the melt. The channel's gap, which the barrier for electrons subtracts, is unchecked, as are the density, the permittivity and the bonds.", "properties": {}}, "known_limit": "Where our DFT code holds a lanthanide's 4f shell in the core, it uses pslibrary's PAW files with an added f projector. That projector was set by agreement with VASP, so a repeat in VASP isn't wholly independent.", "caveats": ["The barriers rest on the dipoles of the film's faces, which the potential and the assumed amount of hydrogen set, and the standard errors leave that out. The potential feels no long-range field, and nothing keeps a film unpolarised. So a stack's barriers are for the film's middle, between faces whose own can differ by 2 eV. An insulator that is grown on a sheet may meet it quite differently, and its screening of the sheet's gap isn't included.", "A stack has a gap if r²SCAN gives it over 0.3 eV at its one k-point. The others are averaged in, and the mean is unsound if they are the majority.", "The learned potential treated Er as Y. DFT has Er with its 4f shell in the core, so the edges leave out any 4f levels.", "By our own rule, a cell is partly crystallised if its cations' strongest Bragg peak is over half a perfect crystal's. Glassy ones have 0.15 to 0.4 of it, and some lie between.", "The hybrid's gaps of these glasses can miss those of real films by about 2 eV either way. Silica's is 9.9 eV against a measured 8.9 (Afanas'ev and Stesmans, 2000).", "The quick quench leaves defects in some films, such as molecules of water, or silicon with under four anions."], "against_photoemission": "This very pair wasn't compared. In the check's TiO₂ on monolayer MoS₂, the barrier for holes is within 0.1 eV of one group's measured value. In the check's TiO₂ on multilayer MoS₂, the barrier for holes is 2.49 eV above one group's measured value. Those two groups' measurements conflict by about 2.5 eV, once the calculated change with thickness is allowed for. Nitrogen moves the valence edge, and this design may miss by another amount.", "this_stack": {"electron_barrier_ev": 0.966, "hole_barrier_ev": 1.013, "r2scan_gap_at_one_k_point_ev": 2.122}, "mean_of_all_stacks": {"electron_barrier_ev": 0.804, "hole_barrier_ev": 1.172, "percent_with_a_gap": 93.75}, "partly_crystallised": false, "strongest_bragg_peak_of_the_cations": 0.208, "closest_pair_across_without_hydrogen": {"atoms": "S–O", "angstrom": 3.01}, "hydrogens_on_no_anion": 0, "oxygens_with_two_or_more_hydrogens": 1, "quench_ps": 15.0, "structure_from_learned_potential": {"lattice_angstrom": [[11.0, 0.0, 0.0], [-5.5, 9.526, 0.0], [0.0, 0.0, 23.781]], "sites_fractional": [["Mo", 0.1582, 0.654, 0.0691], ["S", 0.8252, 0.3189, 0.0037], ["S", 0.8219, 0.317, 0.132], ["Mo", 0.3247, 0.9873, 0.0694], ["S", 0.9921, 0.6548, 0.0035], ["S", 0.9914, 0.6547, 0.1337], ["Mo", 0.1574, 0.1521, 0.0705], ["S", 0.8248, 0.8204, 0.0043], ["S", 0.8245, 0.8192, 0.1352], ["Mo", 0.3246, 0.4863, 0.0696], ["S", 0.9903, 0.1503, 0.0056], ["S", 0.9907, 0.153, 0.1357], ["Mo", 0.4918, 0.8203, 0.0694], ["S", 0.1585, 0.4869, 0.0044], ["S", 0.1582, 0.4876, 0.1349], ["Mo", 0.4914, 0.3193, 0.0691], ["S", 0.1579, 0.9872, 0.0044], ["S", 0.1581, 0.9856, 0.1357], ["Mo", 0.6585, 0.6527, 0.0694], ["S", 0.3234, 0.319, 0.0044], ["S", 0.3258, 0.3205, 0.135], ["Mo", 0.8237, 0.9856, 0.0703], ["S", 0.4912, 0.6528, 0.0041], ["S", 0.492, 0.6533, 0.1346], ["Mo", 0.6552, 0.1507, 0.0684], ["S", 0.3252, 0.8209, 0.0039], ["S", 0.3248, 0.8208, 0.1343], ["Mo", 0.8246, 0.4872, 0.0683], ["S", 0.4899, 0.1528, 0.0034], ["S", 0.4913, 0.1535, 0.1344], ["Mo", 0.9915, 0.8207, 0.0694], ["S", 0.6575, 0.486, 0.0035], ["S", 0.6585, 0.4859, 0.1345], ["Mo", 0.9921, 0.3189, 0.0694], ["S", 0.6584, 0.9856, 0.0038], ["S", 0.6568, 0.9869, 0.1349], ["O", 0.1554, 0.3858, 0.5193], ["Ti", 0.1904, 0.6536, 0.7242], ["Er", 0.9645, 0.4072, 0.3229], ["O", 0.5585, 0.0405, 0.668], ["O", 0.1457, 0.5937, 0.7951], ["O", 0.2751, 0.5761, 0.4203], ["O", 0.6228, 0.6002, 0.8668], ["O", 0.8566, 0.0001, 0.57], ["O", 0.0264, 0.6626, 0.7181], ["O", 0.6326, 0.0506, 0.7711], ["Ti", 0.0858, 0.4211, 0.4512], ["O", 0.8637, 0.7422, 0.7972], ["Ti", 0.6375, 0.2641, 0.5672], ["O", 0.7064, 0.6872, 0.2866], ["O", 0.8621, 0.8349, 0.4949], ["Ti", 0.1135, 0.4229, 0.842], ["Ti", 0.2183, 0.2477, 0.5103], ["O", 0.3341, 0.0809, 0.336], ["O", 0.3215, 0.8677, 0.7281], ["Ti", 0.4968, 0.6965, 0.6399], ["Ti", 0.5234, 0.86, 0.7409], ["Ti", 0.9367, 0.8569, 0.5698], ["O", 0.4875, 0.5222, 0.3633], ["N", 0.8966, 0.2978, 0.4741], ["Ti", 0.8014, 0.8544, 0.323], ["O", 0.7137, 0.5144, 0.4084], ["O", 0.0659, 0.2598, 0.6173], ["Ti", 0.6736, 0.5336, 0.3307], ["O", 0.9716, 0.4728, 0.8723], ["Ti", 0.6709, 0.8148, 0.5237], ["Ti", 0.6579, 0.1976, 0.7308], ["Er", 0.9206, 0.5718, 0.8001], ["N", 0.9845, 0.9755, 0.2851], ["O", 0.3454, 0.7985, 0.3546], ["O", 0.5923, 0.3627, 0.2985], ["O", 0.1043, 0.0326, 0.3945], ["Ti", 0.5561, 0.2055, 0.3401], ["Ti", 0.3612, 0.7886, 0.5543], ["N", 0.8848, 0.6025, 0.3262], ["Ti", 0.38, 0.0058, 0.6761], ["O", 0.5378, 0.0528, 0.3983], ["O", 0.7276, 0.7436, 0.5909], ["Ti", 0.0033, 0.6333, 0.5368], ["Ti", 0.2878, 0.7018, 0.2858], ["O", 0.7511, 0.1814, 0.5686], ["Ti", 0.4737, 0.5766, 0.8209], ["O", 0.9436, 0.0681, 0.6927], ["Ti", 0.1334, 0.4483, 0.5976], ["Ti", 0.2542, 0.7428, 0.4342], ["O", 0.7527, 0.2947, 0.3667], ["O", 0.9294, 0.4786, 0.2379], ["O", 0.6397, 0.2663, 0.4846], ["O", 0.4743, 0.4767, 0.7645], ["O", 0.4673, 0.1116, 0.5556], ["O", 0.4846, 0.2533, 0.4083], ["O", 0.003, 0.9054, 0.6449], ["Er", 0.8837, 0.4756, 0.6672], ["Er", 0.7514, 0.0396, 0.6393], ["O", 0.9959, 0.5097, 0.4065], ["O", 0.5121, 0.7552, 0.8004], ["Ti", 0.1049, 0.1115, 0.6458], ["Er", 0.5333, 0.4535, 0.4693], ["O", 0.8785, 0.0384, 0.374], ["Ti", 0.3038, 0.4572, 0.3684], ["N", 0.3811, 0.884, 0.4814], ["Ti", 0.684, 0.5608, 0.6108], ["O", 0.3786, 0.6914, 0.6972], ["O", 0.8368, 0.2429, 0.6888], ["Er", 0.4324, 0.3387, 0.6944], ["Ti", 0.4612, 0.0926, 0.4682], ["Ti", 0.9179, 0.6482, 0.3987], ["O", 0.561, 0.6594, 0.4894], ["O", 0.6542, 0.343, 0.639], ["N", 0.5435, 0.8357, 0.5779], ["O", 0.866, 0.798, 0.3844], ["O", 0.2876, 0.0982, 0.641], ["O", 0.3074, 0.6116, 0.5935], ["O", 0.7282, 0.9742, 0.4735], ["O", 0.0779, 0.3254, 0.3863], ["O", 0.8932, 0.6562, 0.5919], ["O", 0.0502, 0.3109, 0.7805], ["O", 0.4604, 0.7956, 0.2514], ["Ti", 0.0319, 0.2853, 0.7054], ["Ti", 0.9335, 0.9708, 0.4342], ["O", 0.5044, 0.5291, 0.6366], ["O", 0.092, 0.8392, 0.5377], ["O", 0.2435, 0.27, 0.3337], ["O", 0.6461, 0.4463, 0.5485], ["O", 0.7704, 0.3829, 0.7573], ["O", 0.2998, 0.4905, 0.8534], ["Er", 0.8383, 0.8106, 0.7107], ["O", 0.3693, 0.3373, 0.5468], ["O", 0.3036, 0.8797, 0.6041], ["O", 0.17, 0.7555, 0.2651], ["N", 0.1067, 0.4767, 0.6802], ["O", 0.7538, 0.5929, 0.6834], ["Ti", 0.2575, 0.0143, 0.5569], ["O", 0.1244, 0.0775, 0.5641], ["O", 0.0449, 0.289, 0.8975], ["O", 0.2049, 0.2514, 0.699], ["Ti", 0.8488, 0.1256, 0.5132], ["O", 0.9883, 0.4823, 0.5824], ["O", 0.4729, 0.1714, 0.726], ["O", 0.3022, 0.3361, 0.4378], ["O", 0.1677, 0.6424, 0.5032], ["Er", 0.1309, 0.8897, 0.3218], ["O", 0.6452, 0.87, 0.3349], ["O", 0.1198, 0.786, 0.4058], ["O", 0.5658, 0.0808, 0.2915], ["O", 0.8816, 0.559, 0.4826], ["N", 0.2951, 0.0981, 0.4806], ["Ti", 0.7998, 0.3693, 0.4395], ["O", 0.9725, 0.2322, 0.2824], ["N", 0.6435, 0.8321, 0.6922], ["O", 0.2206, 0.5217, 0.3081], ["Ti", 0.0366, 0.1596, 0.3293], ["Ti", 0.5338, 0.9425, 0.3403], ["Ti", 0.2915, 0.1765, 0.3915], ["O", 0.0094, 0.1271, 0.4793], ["H", 0.8689, 0.4189, 0.2076], ["H", 0.9007, 0.5451, 0.2505], ["H", 0.5274, 0.7637, 0.2548], ["H", 0.9813, 0.9873, 0.2426], ["H", 0.9178, 0.4117, 0.9028], ["H", 0.7895, 0.7212, 0.8246], ["H", 0.6267, 0.6266, 0.9058], ["H", 0.0974, 0.2434, 0.9067]]}, "structure_after_r2scan": {"lattice_angstrom": [[11.0, 0.0, 0.0], [-5.5, 9.526, 0.0], [0.0, 0.0, 23.781]], "sites_fractional": [["Mo", 0.121, 0.6404, 0.0721], ["S", 0.7886, 0.3069, 0.0059], ["S", 0.7857, 0.3046, 0.1361], ["Mo", 0.2878, 0.9734, 0.0719], ["S", 0.9547, 0.6408, 0.0059], ["S", 0.9542, 0.6418, 0.1371], ["Mo", 0.1209, 0.14, 0.0723], ["S", 0.7871, 0.8067, 0.0061], ["S", 0.7876, 0.8068, 0.1377], ["Mo", 0.2875, 0.4733, 0.072], ["S", 0.954, 0.1392, 0.0069], ["S", 0.954, 0.1398, 0.138], ["Mo", 0.4546, 0.8065, 0.0717], ["S", 0.1214, 0.4743, 0.0066], ["S", 0.1214, 0.4738, 0.138], ["Mo", 0.4542, 0.3064, 0.072], ["S", 0.1212, 0.974, 0.0063], ["S", 0.121, 0.9729, 0.1377], ["Mo", 0.621, 0.6397, 0.072], ["S", 0.2871, 0.3065, 0.0063], ["S", 0.2879, 0.3068, 0.1379], ["Mo", 0.7872, 0.9733, 0.072], ["S", 0.4543, 0.6394, 0.0061], ["S", 0.4545, 0.6399, 0.1375], ["Mo", 0.6198, 0.1388, 0.0712], ["S", 0.2875, 0.8065, 0.0062], ["S", 0.2885, 0.8068, 0.1373], ["Mo", 0.7879, 0.474, 0.0716], ["S", 0.4534, 0.1397, 0.006], ["S", 0.4544, 0.1397, 0.1376], ["Mo", 0.9542, 0.8072, 0.0716], ["S", 0.6207, 0.473, 0.0062], ["S", 0.6213, 0.4732, 0.1378], ["Mo", 0.9552, 0.3068, 0.072], ["S", 0.6208, 0.9726, 0.0058], ["S", 0.6204, 0.9734, 0.1374], ["O", 0.1698, 0.3906, 0.5181], ["Ti", 0.2072, 0.6552, 0.722], ["Er", 0.9791, 0.4139, 0.3234], ["O", 0.5773, 0.0759, 0.654], ["O", 0.1595, 0.5987, 0.7934], ["O", 0.2856, 0.5839, 0.4188], ["O", 0.633, 0.5976, 0.8647], ["O", 0.8672, 0.0008, 0.5716], ["O", 0.0472, 0.6703, 0.7152], ["O", 0.6451, 0.0535, 0.7574], ["Ti", 0.1041, 0.4314, 0.4514], ["O", 0.8773, 0.7452, 0.794], ["Ti", 0.6461, 0.2595, 0.57], ["O", 0.7184, 0.6999, 0.2861], ["O", 0.8784, 0.8392, 0.4954], ["Ti", 0.1215, 0.4265, 0.8397], ["Ti", 0.2328, 0.2485, 0.5073], ["O", 0.339, 0.0799, 0.3365], ["O", 0.3521, 0.873, 0.7243], ["Ti", 0.512, 0.6974, 0.6383], ["Ti", 0.5334, 0.8544, 0.7409], ["Ti", 0.9473, 0.8543, 0.5702], ["O", 0.4964, 0.5316, 0.3582], ["N", 0.9132, 0.2996, 0.4731], ["Ti", 0.8119, 0.8653, 0.3232], ["O", 0.7168, 0.5263, 0.4076], ["O", 0.0808, 0.2615, 0.6153], ["Ti", 0.6789, 0.5428, 0.33], ["O", 0.9806, 0.481, 0.8679], ["Ti", 0.685, 0.8149, 0.5235], ["Ti", 0.6738, 0.2123, 0.723], ["Er", 0.9385, 0.5806, 0.7956], ["N", 0.9961, 0.9839, 0.2858], ["O", 0.35, 0.806, 0.3555], ["O", 0.6045, 0.3708, 0.299], ["O", 0.1142, 0.0457, 0.3935], ["Ti", 0.5768, 0.2169, 0.3405], ["Ti", 0.3745, 0.7928, 0.5539], ["N", 0.8915, 0.6065, 0.3262], ["Ti", 0.3964, 0.015, 0.6731], ["O", 0.5471, 0.0559, 0.3976], ["O", 0.7379, 0.7407, 0.5904], ["Ti", 0.0103, 0.6282, 0.5359], ["Ti", 0.2902, 0.7106, 0.2871], ["O", 0.764, 0.1816, 0.5671], ["Ti", 0.4816, 0.5723, 0.82], ["O", 0.951, 0.0706, 0.6905], ["Ti", 0.1482, 0.4499, 0.596], ["Ti", 0.2585, 0.7486, 0.4334], ["O", 0.7667, 0.3023, 0.3666], ["O", 0.9172, 0.4721, 0.2414], ["O", 0.6536, 0.2667, 0.4855], ["O", 0.4803, 0.4724, 0.763], ["O", 0.474, 0.1173, 0.553], ["O", 0.498, 0.2586, 0.4085], ["O", 0.0117, 0.9048, 0.6449], ["Er", 0.9044, 0.4857, 0.6651], ["Er", 0.76, 0.0429, 0.6391], ["O", 0.0057, 0.5139, 0.4064], ["O", 0.5279, 0.7551, 0.8012], ["Ti", 0.1139, 0.1118, 0.6443], ["Er", 0.546, 0.4506, 0.4722], ["O", 0.8886, 0.0473, 0.3742], ["Ti", 0.314, 0.4632, 0.367], ["N", 0.3813, 0.8914, 0.4834], ["Ti", 0.6956, 0.5578, 0.6132], ["O", 0.3937, 0.6856, 0.697], ["O", 0.8542, 0.2515, 0.683], ["Er", 0.4347, 0.3356, 0.6934], ["Ti", 0.474, 0.1017, 0.4659], ["Ti", 0.9196, 0.6469, 0.3984], ["O", 0.5781, 0.6571, 0.4895], ["O", 0.6746, 0.3522, 0.6415], ["N", 0.5579, 0.8394, 0.5766], ["O", 0.8821, 0.8095, 0.3832], ["O", 0.2982, 0.1024, 0.6425], ["O", 0.3206, 0.615, 0.5925], ["O", 0.7489, 0.9759, 0.4729], ["O", 0.0928, 0.3329, 0.3864], ["O", 0.9036, 0.6511, 0.592], ["O", 0.0569, 0.31, 0.7797], ["O", 0.4676, 0.8114, 0.255], ["Ti", 0.0431, 0.2866, 0.7041], ["Ti", 0.9407, 0.9759, 0.4342], ["O", 0.5168, 0.527, 0.6384], ["O", 0.1005, 0.8326, 0.5379], ["O", 0.2562, 0.2792, 0.3319], ["O", 0.6524, 0.4394, 0.5508], ["O", 0.795, 0.3934, 0.7527], ["O", 0.3076, 0.4899, 0.8517], ["Er", 0.8492, 0.8159, 0.7098], ["O", 0.3782, 0.3389, 0.5474], ["O", 0.3191, 0.8853, 0.6034], ["O", 0.1703, 0.7623, 0.2677], ["N", 0.1221, 0.4796, 0.679], ["O", 0.7748, 0.6028, 0.6842], ["Ti", 0.2662, 0.0099, 0.5516], ["O", 0.1358, 0.0733, 0.5635], ["O", 0.0461, 0.2976, 0.8976], ["O", 0.212, 0.2522, 0.6986], ["Ti", 0.865, 0.1284, 0.5143], ["O", 0.0001, 0.4805, 0.5814], ["O", 0.4867, 0.1789, 0.7251], ["O", 0.3212, 0.3462, 0.4372], ["O", 0.1754, 0.6409, 0.5013], ["Er", 0.1311, 0.893, 0.3251], ["O", 0.6525, 0.8768, 0.3366], ["O", 0.1235, 0.79, 0.4068], ["O", 0.5809, 0.0928, 0.2905], ["O", 0.8835, 0.5547, 0.4826], ["N", 0.3028, 0.1028, 0.4777], ["Ti", 0.8156, 0.3704, 0.4413], ["O", 0.9814, 0.2398, 0.2835], ["N", 0.6554, 0.8347, 0.6899], ["O", 0.2233, 0.5298, 0.3078], ["Ti", 0.0482, 0.1674, 0.3296], ["Ti", 0.5401, 0.9476, 0.3374], ["Ti", 0.3032, 0.1815, 0.3883], ["O", 0.0251, 0.1304, 0.4807], ["H", 0.8339, 0.4042, 0.2215], ["H", 0.8962, 0.5401, 0.2617], ["H", 0.5332, 0.7768, 0.2572], ["H", 0.9952, 0.993, 0.2431], ["H", 0.9219, 0.4159, 0.8965], ["H", 0.8038, 0.724, 0.8217], ["H", 0.6408, 0.6265, 0.9035], ["H", 0.0803, 0.2327, 0.9014]]}, "definitions": "The barrier for holes is the channel's valence edge less the insulator's, and that for electrons is the insulator's conduction edge less the channel's. By our own rule, the glass's valence edge passes over one filled level for every 20 anions, which in oxides usually puts it 0.2 to 0.7 eV under the highest, and with nitrogen can put it further. Its conduction edge passes over up to as many empty levels that are spread over fewer than ten atoms.", "run_times": ["r²SCAN and HSE06 on the channel in our DFT code, 2 runs (3 to 12 atoms): 8 to 30 s each on 16 vCPUs (AMD EPYC, Intel Xeon).", "melt, quench and vibrations of the glass with PET-MAD, 6 runs (104 atoms): 1,837 to 2,797 s each on 4 vCPUs (AMD EPYC).", "r²SCAN relaxation of the glass in our DFT code, 6 runs (104 atoms): 182 to 659 s each on 16 vCPUs (AMD EPYC).", "levels of the glass in our DFT code, once with HSE06 and twice with dielectric-dependent PBE0, 6 runs (104 atoms): 311 to 528 s each on 16 vCPUs (AMD EPYC, Intel Xeon).", "melt and quench of the film with PET-MAD, 16 runs (127 atoms): 792 to 2,170 s each on 4 vCPUs (AMD EPYC, Intel Xeon).", "relaxation of the sheet on the film with PET-MAD and D3, 16 runs (163 atoms): 271 to 661 s each on 4 vCPUs (AMD EPYC, Intel Xeon).", "r²SCAN+rVV10 relaxation of the stack in our DFT code, 16 runs (163 atoms): 82 to 175 s each on 16 vCPUs (AMD EPYC)."]}